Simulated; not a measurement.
{"material": "amorphous Si₅₅B₂₄Zn₁₂P₉ oxide", "family": "silicate glasses and oxynitrides", "design": {"base": "Si", "second": "B", "second_percent": 24, "third": "P", "third_percent": 9, "fourth": "Zn", "fourth_percent": 12, "nitrogen": 0}, "nominal_atomic_percent": {"B": 8.56, "O": 64.35, "P": 3.21, "Si": 19.61, "Zn": 4.28}, "method": "One cell of this glass, which learned potentials quenched from the melt and DFT then relaxed. One cell's values scatter about the glass's. Springs kept the hot anions from pairing. So fast a quench leaves more disorder than a real glass has, and the composition may really crystallise or unmix. VASP then calculated the cells in r²SCAN+rVV10 at one k-point, without spin. A cell counts as relaxed if no force is over 0.15 eV/Å. A learned potential proposes how the ions follow a strain or a field, and directions in which it slides are pinned. That can leave one cell's modulus a fifth too high. The moduli are Voigt's averages, an upper bound. Neighbours are counted within 1.32 times the cation's usual distance to its three nearest anions, and their means are over the cations. The mean bond length averages each kind of bond's median. The formation energy is from the elements' crystals and molecules, whose runs had their own cutoff and k-meshes, with no correction. The electrons' responses are plain r²SCAN's. The spectrum is of independent electrons on a finer mesh, with the empty bands raised by HSE06's shift. Tauc's line is fitted where α is 30,000 to 200,000 per cm, and no gap is given where it ends well below the cells' lowest transitions. The index is at 633 nm, from ε∞ in a finite field, with that spectrum's dispersion.", "check_against_measurements": {"summary": "Against measurements on dense films and bulk glasses of oxides and oxynitrides, this method's mean error, and its root-mean-square error in a change, were: density 1% low and 5% (45 cases); Young's modulus 18% low and 21% (29 cases); index 1% high and 3% (34 cases); dielectric constant κ 3% low and 37% (76 cases); Tauc gap 13% low and 23% (31 cases, and 1 with no value). Over amorphous materials of all sorts, they were 1% high and 2% for 50 bond lengths, and 1% high and 13% for 53 coordination numbers. No formation energy or thermal conductivity was compared.", "properties": {"density": {"bar": "met", "least_change_taken_as_resolved": "12%"}, "Young's modulus": {"bar": "missed, with an error in a change of 21% (23% among films), against a bar of 11% and 64% for predicting no change", "least_change_taken_as_resolved": "26%"}, "refractive index": {"bar": "missed, with an error in a change of 4.1% among films, against a bar of 3.5% and 19% for predicting no change", "least_change_taken_as_resolved": "7%"}, "dielectric constant κ": {"bar": "missed, with an error in a change of 37% (45% among films), against a bar of 15% and 90% for predicting no change", "least_change_taken_as_resolved": "57%"}, "Tauc gap": {"bar": "missed, with an error in a change of 23%, against a bar of 9% and 39% for predicting no change", "least_change_taken_as_resolved": "26%"}, "mean bond length": {"bar": "missed, with an error in a change of 2.7% among films, against a bar of 2% and 22% for predicting no change", "least_change_taken_as_resolved": "4%"}, "mean coordination number": {"bar": "missed, with an error in a change of 13% (15% among films), against a bar of 10% and 69% for predicting no change", "least_change_taken_as_resolved": "17%"}}}, "atoms_in_the_cell": {"B": 9, "O": 65, "P": 3, "Si": 20, "Zn": 4}, "density_g_per_cm3": 2.518, "youngs_modulus_gpa": 54.054, "mean_coordination": 3.694, "mean_bond_length_angstrom": 1.587, "formation_energy_ev_per_atom": -2.646, "bulk_modulus_gpa": 32.139, "shear_modulus_gpa": 22.159, "failures": [], "structure_from_the_learned_potential": {"cubic_cell_side_angstrom": 11.062, "positions_angstrom": {"B": [[6.57, 3.628, 2.28], [0.605, 7.472, 5.245], [9.821, 9.357, 2.981], [0.486, 8.087, 8.676], [5.835, 0.031, 7.352], [3.764, 0.018, 5.935], [5.209, 3.684, 7.098], [0.816, 9.653, 10.617], [3.055, 4.311, 5.93]], "O": [[10.749, 8.453, 5.508], [5.086, 0.169, 6.198], [10.52, 1.241, 2.224], [6.33, 6.035, 5.474], [3.704, 5.017, 9.223], [7.092, 0.695, 7.277], [3.254, 10.013, 5.266], [6.789, 9.662, 0.573], [0.949, 8.504, 9.895], [4.204, 3.333, 6.449], [0.853, 3.531, 9.074], [6.156, 7.421, 1.861], [1.542, 5.012, 0.131], [7.112, 6.482, 7.81], [2.24, 5.44, 2.705], [10.873, 10.576, 10.43], [2.081, 2.358, 0.102], [0.044, 9.877, 2.808], [4.459, 7.797, 4.664], [2.106, 4.422, 7.025], [2.458, 3.749, 4.784], [10.545, 4.518, 7.064], [2.859, 0.986, 6.274], [8.918, 6.421, 0.468], [3.23, 3.005, 2.394], [6.195, 2.413, 1.749], [2.117, 7.401, 0.997], [9.171, 10.349, 6.58], [10.504, 8.772, 8.107], [8.474, 4.372, 9.056], [7.231, 8.31, 5.984], [8.775, 6.318, 6.063], [1.904, 7.738, 5.017], [7.114, 3.746, 3.539], [0.165, 6.171, 5.114], [4.781, 3.35, 10.906], [4.255, 1.162, 0.882], [8.977, 1.338, 11.0], [6.281, 3.987, 7.699], [6.174, 5.389, 9.937], [6.275, 1.4, 10.448], [0.635, 2.181, 6.751], [5.443, 10.401, 8.404], [9.611, 1.125, 8.492], [4.364, 5.808, 0.693], [4.897, 5.594, 3.327], [9.43, 4.206, 4.76], [1.055, 7.075, 8.004], [8.923, 9.886, 3.769], [10.741, 3.214, 0.297], [8.357, 10.348, 9.246], [1.782, 9.883, 0.496], [0.769, 0.799, 4.51], [0.698, 3.406, 2.772], [0.729, 10.585, 6.768], [10.979, 6.187, 1.925], [3.746, 5.555, 5.767], [4.279, 9.01, 0.899], [5.768, 9.696, 3.084], [9.556, 8.2, 2.193], [6.505, 4.75, 1.522], [9.179, 3.528, 2.195], [2.002, 0.686, 2.259], [2.719, 9.031, 2.931], [8.74, 5.996, 2.997]], "P": [[9.498, 6.723, 1.77], [5.44, 2.064, 0.403], [7.356, 6.87, 6.317]], "Si": [[4.808, 6.244, 4.795], [3.102, 8.664, 4.442], [1.461, 6.027, 1.414], [8.602, 4.41, 3.401], [0.571, 0.334, 2.977], [9.527, 0.268, 9.97], [7.121, 5.074, 8.701], [10.555, 2.794, 1.875], [2.744, 8.852, 1.323], [2.174, 3.917, 3.234], [10.037, 5.312, 5.77], [10.566, 9.535, 6.69], [2.826, 1.772, 1.425], [4.704, 4.939, 10.434], [8.492, 0.116, 7.785], [0.763, 3.605, 7.452], [5.489, 5.99, 1.859], [1.108, 3.545, 10.656], [1.259, 0.866, 6.046], [5.782, 9.038, 1.621]], "Zn": [[6.357, 10.367, 10.015], [8.84, 2.935, 10.101], [2.392, 5.966, 8.444], [7.189, 9.385, 4.219]]}}, "structure_relaxed_by_dft": {"cubic_cell_side_angstrom": 11.064, "positions_angstrom": {"B": [[6.567, 3.626, 2.283], [0.613, 7.479, 5.238], [9.834, 9.348, 2.992], [0.503, 8.082, 8.649], [5.821, 0.025, 7.38], [3.752, 0.014, 5.946], [5.206, 3.673, 7.106], [0.827, 9.655, 10.597], [3.062, 4.302, 5.927]], "O": [[10.762, 8.469, 5.496], [5.073, 0.153, 6.224], [10.529, 1.237, 2.228], [6.344, 6.054, 5.465], [3.69, 5.0, 9.228], [7.08, 0.686, 7.3], [3.241, 10.023, 5.258], [6.796, 9.684, 0.598], [0.972, 8.51, 9.866], [4.207, 3.317, 6.451], [0.851, 3.531, 9.074], [6.156, 7.42, 1.854], [1.547, 5.003, 0.143], [7.126, 6.478, 7.801], [2.233, 5.45, 2.712], [10.88, 10.573, 10.419], [2.072, 2.348, 0.098], [0.055, 9.876, 2.817], [4.462, 7.802, 4.679], [2.107, 4.419, 7.018], [2.466, 3.741, 4.779], [10.546, 4.538, 7.073], [2.842, 0.977, 6.301], [8.918, 6.458, 0.457], [3.233, 3.015, 2.379], [6.189, 2.412, 1.746], [2.1, 7.41, 0.999], [9.157, 10.347, 6.585], [10.494, 8.748, 8.098], [8.469, 4.369, 9.071], [7.237, 8.322, 6.0], [8.775, 6.328, 6.049], [1.913, 7.739, 5.004], [7.113, 3.752, 3.541], [0.164, 6.179, 5.11], [4.785, 3.35, 10.91], [4.26, 1.162, 0.872], [8.987, 1.331, 11.016], [6.273, 4.004, 7.705], [6.162, 5.404, 9.936], [6.286, 1.41, 10.453], [0.62, 2.192, 6.744], [5.425, 10.406, 8.441], [9.608, 1.125, 8.496], [4.352, 5.807, 0.699], [4.897, 5.596, 3.329], [9.436, 4.215, 4.758], [1.089, 7.091, 7.957], [8.927, 9.869, 3.78], [10.737, 3.217, 0.295], [8.358, 10.346, 9.255], [1.789, 9.887, 0.484], [0.773, 0.796, 4.515], [0.7, 3.406, 2.767], [0.706, 10.593, 6.787], [10.968, 6.167, 1.91], [3.766, 5.543, 5.775], [4.284, 9.008, 0.897], [5.755, 9.675, 3.104], [9.586, 8.189, 2.203], [6.499, 4.748, 1.518], [9.18, 3.525, 2.197], [2.011, 0.685, 2.26], [2.727, 9.036, 2.924], [8.739, 5.997, 2.98]], "P": [[9.499, 6.726, 1.762], [5.443, 2.066, 0.401], [7.364, 6.88, 6.315]], "Si": [[4.814, 6.248, 4.797], [3.108, 8.671, 4.436], [1.455, 6.029, 1.415], [8.602, 4.411, 3.401], [0.58, 0.332, 2.982], [9.53, 0.265, 9.977], [7.12, 5.082, 8.71], [10.555, 2.791, 1.875], [2.746, 8.856, 1.316], [2.177, 3.921, 3.23], [10.041, 5.322, 5.771], [10.552, 9.532, 6.69], [2.832, 1.77, 1.419], [4.697, 4.939, 10.438], [8.488, 0.114, 7.793], [0.758, 3.613, 7.453], [5.486, 5.988, 1.858], [1.106, 3.545, 10.655], [1.241, 0.867, 6.058], [5.784, 9.037, 1.628]], "Zn": [[6.368, 10.385, 10.04], [8.863, 2.939, 10.119], [2.42, 5.97, 8.397], [7.191, 9.392, 4.23]]}}, "run_times": ["melt and quench on the learned potential PET-MAD-S 1.6 (with VASP's single points, to correct its pressure), 6 runs (99 to 104 atoms): 5,603 to 8,614 s each on 4 vCPUs (AMD EPYC, Intel Xeon).", "r²SCAN+rVV10 relaxation in VASP, 6 runs (99 to 104 atoms): 625 to 1,661 s each on 16 vCPUs (AMD EPYC, Intel Xeon).", "r²SCAN response to a field in VASP, 4 runs (99 to 103 atoms): 1,483 to 2,272 s each on 16 vCPUs (AMD EPYC).", "r²SCAN response to a field in VASP (again, by damped steps, as the Born charges had missed their sum rule), 2 runs (101 to 103 atoms): 1,247 to 3,015 s each on 16 vCPUs (AMD EPYC, Intel Xeon).", "r²SCAN+rVV10 force constants in VASP, 4 runs (99 to 103 atoms): 1,136 to 1,792 s each on 16 vCPUs (AMD EPYC, Intel Xeon).", "r²SCAN+rVV10 elastic constants in VASP, 6 runs (99 to 104 atoms): 1,526 to 2,682 s each on 16 vCPUs (AMD EPYC, Intel Xeon).", "HSE06 levels in VASP, 4 runs (99 to 103 atoms): 176 to 202 s each on 16 vCPUs (AMD EPYC, Intel Xeon).", "r²SCAN optical spectrum in VASP, 4 runs (99 to 103 atoms): 472 to 792 s each on 16 vCPUs (AMD EPYC, Intel Xeon)."]}